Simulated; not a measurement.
{"formula": "ScInSnF6", "space_group": "P3m1", "property": "effective masses", "method": {"name": "r²SCAN+rVV10 without spin–orbit coupling or phonons, as the bare bands' conductivity masses, averaged over each edge's carriers at 300 K", "program": "The DFT code and BoltzTraP2 26.3.1", "known_error": "We have no test on bands as narrow as its holes', whose masses depend strongly on the functional, and whose real carriers often hop as small polarons, while in our tests the electrons' masses of 12 semiconductors were 8% off HSE06's."}, "notes": ["A carrier's mass is the harmonic mean over directions.", "The distance to the next band is the least at one k-point, among the states within 0.1 eV of the edge.", "Spin–orbit coupling on its heavy atoms can change the masses markedly.", "The remaining notes are on the crystal's structure and ground state.", "The gap of a halide in r²SCAN+rVV10 is typically 25 to 35% too narrow, by our tests.", "With spin–orbit coupling a gap in r²SCAN+rVV10 is usually too narrow, so it needn't be nearer the real one than the gap without."], "values": {"electron_mass_mₑ": 1.1, "electron_masses_by_direction_mₑ": {"in the ab plane": 1.1, "along c": 1.1}, "electron_density_of_states_mass_mₑ": 1.7, "effective_density_of_conduction_states_at_300_K_per_cm3": 5.6e+19, "conduction_bottom_at": "K", "distance_to_the_next_conduction_band_eV": 0.46, "hole_mass_mₑ": 6.2, "hole_masses_by_direction_mₑ": {"in the ab plane": 7.4, "along c": 4.6}, "hole_density_of_states_mass_mₑ": 7.9, "effective_density_of_valence_states_at_300_K_per_cm3": 5.6e+20, "valence_top_at": "H", "distance_to_the_next_valence_band_eV": 1.52}, "structure": {"cell": {"a": 5.982, "c": 4.807}, "sites": [["Sc", "1a", 0, 0, 0], ["In", "1b", "1/3", "2/3", 0.4443], ["Sn", "1c", "2/3", "1/3", 0.9313], ["F", "3d", 0.1602, 0.8398, 0.7777], ["F", "3d", 0.8257, 0.1743, 0.2154]], "relaxed_in": "r²SCAN+rVV10", "starting_structure": "a calculated one from the Alexandria database"}, "ground_state": {"method": "r²SCAN+rVV10", "program": "dft", "energy_above_hull_meV_per_atom": 104, "magnetic_order": "none"}, "notes_on_the_results": {"notes": ["The remaining notes are on the crystal's structure and ground state.", "The crystal's relaxation began in space group P3 with 9 atoms in the primitive cell, and ended within 0.03 Å of the higher symmetry of space group P3m1."]}, "run_times": {"this_property": ["r²SCAN+rVV10 single point with band energies (9 atoms, 80 k-points, bands at 74 k-points): 14 s on 4 vCPUs (AMD EPYC).", "r²SCAN+rVV10 single point with band energies, 4 runs (9 atoms, 80 k-points): from 9 s to 12 s (both of those: bands at 320 k-points) on 16 vCPUs (AMD EPYC), summing to 44 s.", "BoltzTraP2, band interpolation and Boltzmann transport (9 atoms, 2 bands, 574 irreducible k-points): 11 s on 4 vCPUs (AMD EPYC).", "Together these used 13 vCPU-minutes."]}}